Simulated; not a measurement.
{"formula": "KNa2UF6", "space_group": "R3", "property": "magnetic ground state among collinear orders", "method": {"name": "r²SCAN+U (U = 1 eV on uranium)", "program": "dft", "known_error": "On oxides and halides of Ce and uranium we have tested it on only two measured magnets, which are too few to give its error."}, "notes": ["The moments are spins alone, and a site's is that within a sphere whose radius is about 0.4 of its atom's shortest bond.", "The values with spin–orbit coupling rest on a further run, with no atom moved and the spins started along c. All the others leave it out. A small change in an actinide's spin doesn't show that the coupling matters little.", "The moments on uranium are the spins alone, without the orbital moment, which opposes the spin and is usually as large or larger. The real moments on uranium, and their order, may be quite different, or they may vanish.", "In our tests on UO₂, CeO₂ and CeF₃, the gap in r²SCAN+U was about 1 to 3 eV too narrow (against the measured gaps in Chen and Kaltsoyannis, J. Phys. Chem. C 126, 11426, 2022; Lukens et al., Chemical Science, 2023; and Itoh et al., Journal of Luminescence, 2009).", "With spin–orbit coupling a gap in r²SCAN+U is usually too narrow, so it needn't be nearer the real one than the gap without."], "caution": "Some of these results are doubtful; see the notes after them.", "structure": {"cell": {"a": 6.043, "c": 15.369}, "sites": [["K", "3a", 0, 0, 0], ["Na", "3a", 0, 0, 0.222], ["Na", "3a", 0, 0, 0.7298], ["U", "3a", 0, 0, 0.5131], ["F", "9b", 0.0399, 0.6909, 0.7971], ["F", "9b", 0.1005, 0.3682, 0.2879]], "relaxed_in": "r²SCAN+U (U = 1 eV on uranium)", "starting_structure": "a calculated one from the Alexandria database"}, "values": {"magnetic_order": "ferromagnetic", "kind_of_order_is_decided_in_this_method": false, "net_moment_μB_per_formula_unit": 3.0, "magnetisation_T": 0.22, "site_moments_μB": {"U": 2.46}, "with_spin_orbit": {"sizes_of_spin_moments_μB": {"U": 2.35}, "net_spin_moment_μB_per_formula_unit": 2.9}, "without_it_on_the_same_k_points": {"sizes_of_spin_moments_μB": {"U": 2.46}, "net_spin_moment_μB_per_formula_unit": 3.0}, "list_of_orders": [{"order": "parallel spins", "energy_meV_per_magnetic_atom": 0}, {"order": "spins opposed in none of the U–U pairs at 6.04 Å and all at 6.20 Å", "energy_meV_per_magnetic_atom": 0.2}, {"order": "spins opposed in 2/3 of the U–U pairs at 6.04 Å and 1/3 at 6.20 Å", "energy_meV_per_magnetic_atom": 0.3}, {"order": "spins opposed in 2/3 of the U–U pairs at 6.04 Å and 2/3 at 6.20 Å", "energy_meV_per_magnetic_atom": 0.3}]}, "ground_state": {"method": "r²SCAN+U", "program": "dft", "energy_above_hull_meV_per_atom": 81}, "notes_on_the_results": {"notes": ["By their coarse meshes of k-points, the list's energies can be several meV off.", "The lowest orders that were compared lie within 1 meV per magnetic atom of each other, so in this method the crystal would order only below about 10 K, if at all, unless other pairs of spins couple more strongly.", "The magnetic order is undecided, since the lowest states are too close to rank with confidence. One of them has opposed spins and no net moment, and the values are for another.", "This is the lowest state found from five collinear starts. The list's distances and energies, per U, are from rougher runs with fewer k-points, on the structure relaxed from parallel spins. With the full k-points, and relaxed only where that promised a gain, the best other state lies 0.2 meV per U higher. The gap depends on the order: in r²SCAN+U and on the same k-points, another state, with opposed spins and no net moment, has a gap that is 0.08 eV wider. The list leaves out the state without moments, which lies at +2459.", "The electrons with a U may settle in several states, and this is the lowest that a search found in this cell."]}}